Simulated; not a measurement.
{"formula": "NaMnP", "space_group": "P4/nmm", "property": "magnetic ordering temperature, exchange couplings and magnons", "method": {"name": "r²SCAN linear response, with a classical Monte Carlo", "program": "The DFT code and UppASD 6.0.2"}, "notes": ["The spins are turned slightly, with all the electrons free to relax, and the energy is mapped on E = −Σ J e·e over pairs of unit vectors, so a positive J favours parallel spins.", "The magnons are from linear spin-wave theory without anisotropy.", "The Curie–Weiss temperature is much rougher than an ordering temperature, and can have the wrong sign where couplings compete.", "A coupling's neighbours are the number of such pairs that an atom of its first site has, on average.", "With the same couplings, quantum spins S would have mean-field and Curie–Weiss temperatures (S + 1)/S times as large as these classical ones.", "The remaining notes are on the crystal's structure and ground state.", "r²SCAN can choose the wrong magnetic order, or give one to a crystal that really has none."], "caution": "Some of these results are doubtful; see the notes after them.", "structure": {"origin_choice": 2, "cell": {"a": 4.056, "c": 6.827}, "sites": [["Na", "2c", 0.25, 0.25, 0.3593], ["Mn", "2a", 0.75, 0.25, 0], ["P", "2c", 0.25, 0.25, 0.7962]], "relaxed_in": "r²SCAN", "starting_structure": "a calculated one from the Materials Project"}, "values": {"neel_temperature_K": 347, "mean_field_temperature_K": 1220, "curie_weiss_temperature_K": -3010, "model_keeps_the_order": true, "magnon_bandwidth_meV": 151, "fastest_magnon_speed_km_per_s": 38, "slowest_magnon_speed_km_per_s": 12, "mean_spins_with_what_they_induce_μB": {"Mn": 4.35}, "chief_couplings": [{"pair": "Mn–Mn", "distance_Å": 2.87, "neighbours": 4, "spins": "opposed", "J_meV": -133.8}, {"pair": "Mn–Mn", "distance_Å": 4.06, "neighbours": 4, "spins": "parallel", "J_meV": -60.3}, {"pair": "Mn–Mn", "distance_Å": 5.74, "neighbours": 4, "spins": "parallel", "J_meV": 3.9}, {"pair": "Mn–Mn", "distance_Å": 7.4, "neighbours": 8, "spins": "opposed", "J_meV": -0.7}]}, "ground_state": {"method": "r²SCAN", "program": "dft", "energy_above_hull_meV_per_atom": 0, "magnetic_order": "antiferromagnetic"}, "notes_on_the_results": {"notes": ["In this calculation it is an insulator.", "All of one atom's couplings add up to: Mn +315 meV. In such a sum each counts as positive where it favours this order. The model fades them out between 7 and 14 Å, and each sum is of the faded ones, though the chief couplings are given whole. In the model, parallel spins lie 547 meV per spin above this order, with the structure held.", "In the model this order is stable against every small turn, so no spiral, canting or other order lies lower.", "In one direction its order has next to no stiffness, since its layers or chains are hardly coupled or since couplings cancel, and a lone layer or chain of such spins never quite orders. So the Monte Carlo's figure is only an estimate: the temperature at which the order spreads across the finite sample that was simulated, or across one of its layers. Whether and where the real crystal orders would depend on its anisotropy and on quantum fluctuations, which are left out. Couplings that oppose this order cancel 45% of those that favour it. The Monte Carlo's figure is sensitive to errors in that share.", "The response is on a k-mesh of 256 points, with a smearing of 0.05 eV.", "For Cr, Mn, Fe and Ni, r²SCAN's couplings are usually too strong (judging by Alaei et al., arXiv:2504.15764). Classical spins order too low, which partly hides that in the temperature.", "The remaining notes are on the crystal's structure and ground state.", "Without a U, the gap in r²SCAN of a compound with moments on an open d shell can be several times too narrow."]}, "run_times": {"this_property": ["r²SCAN single point (6 atoms, 128 k-points, spin-polarised, light settings): 8 s on 4 vCPUs (AMD EPYC).", "r²SCAN single point with exchange couplings (6 atoms, 256 k-points, spin-polarised): 7.5 min on 4 vCPUs (Intel Xeon).", "UppASD, classical Heisenberg Monte Carlo temperature scan with the model's ground state and spin waves (2 spins and 200 couplings per cell, supercells of some thousands of spins): 3.1 min on 2 vCPUs (AMD EPYC).", "Together these used 37 vCPU-minutes."]}}